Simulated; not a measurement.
{"formula": "ScMgIr2", "space_group": "P4/mmm", "property": "electric field gradients and quadrupole couplings", "method": {"name": "r²SCAN", "program": "dft", "known_error": "In our tests on 74 crystals, 83 quadrupole couplings of various elements lay typically 10% from the measured ones, and within 25% four times in five, though small ones can be far off."}, "notes": ["Spin–orbit coupling is left out, which can move the gradients at and beside Ir. In our tests it moved some heavy elements' by next to nothing, and Bi's in Bi₂Se₃ by over half."], "caution": "Some of these results are doubtful; see the notes after them.", "values": {"sites": null}, "structure": {"cell": {"a": 3.166, "c": 6.235}, "sites": [["Sc", "1a", 0, 0, 0], ["Mg", "1b", 0, 0, 0.5], ["Ir", "2h", 0.5, 0.5, 0.2555]], "relaxed_in": "r²SCAN", "starting_structure": "a calculated one from the Alexandria database"}, "ground_state": {"method": "r²SCAN", "program": "dft", "energy_above_hull_meV_per_atom": 6, "magnetic_order": "none"}, "notes_on_the_results": {"notes": ["The gradients are for atoms at rest. Vzz is the tensor's principal value of largest size, in 10²¹ V/m², and η its asymmetry. C_Q is the size of eQVzz/h, for ¹⁹¹Ir, which has spin 3/2 and Q = +816 mb (Stone, IAEA, INDC(NDS)-0833, 2021). None is given as a value, since a gradient at Ir didn't settle.", "The gradient at Ir didn't settle, since its Vzz of about −0.13 changes by 0.14 on a coarser mesh of k-points.", "Vzz at other sites: Sc −0.10, Mg +0.07.", "At another element's site that isn't called unsure, a coarser mesh of k-points may change the gradient by up to a quarter, or by 0.04 × 10²¹ V/m² where it is small."]}, "run_times": {"this_property": ["r²SCAN single point with electric field gradients (4 atoms, 16,250 k-points, 800 eV cutoff): 47 s on 16 vCPUs (AMD EPYC).", "r²SCAN single point with electric field gradients (4 atoms, 6,084 k-points, 800 eV cutoff): 63 s on 4 vCPUs (AMD EPYC).", "Together these used 17 vCPU-minutes."]}}